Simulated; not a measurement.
{"formula": "ZrV4B2", "space_group": "Cmmm", "property": "electric field gradients and quadrupole couplings", "method": {"name": "r²SCAN", "program": "dft", "known_error": "In our tests on 74 crystals, none a known magnet or with a U, 83 quadrupole couplings lay typically 10% from the measured ones, but small ones can be far off, and in four salts with nearly degenerate d orbitals Fe's Mössbauer splittings were mostly 1.6 to 3 times too large."}, "notes": ["The gradients are for atoms at rest. Vzz is the tensor's principal value of largest size. A coupling is the size of eQVzz/h, for the isotope's tabulated quadrupole moment Q (Stone, IAEA, INDC(NDS)-0833, 2021). A site's number counts its element's sites in the structure's order.", "The gradients are those of the magnetic state, whose order, uneven filling of the orbitals or slight distortion can give a site a gradient or an asymmetry that the structure's symmetry forbids. Where it makes a site's atoms differ, the largest is given. An NQR line leaves out the hyperfine field of that order, which would split it."], "caution": "Some of these results are doubtful; see the notes after them.", "values": {"sites": {"Zr": {"Vzz_1e21_V_per_m2": -2.59, "asymmetry": 0.17, "isotope": "91Zr", "quadrupole_coupling_size_MHz": 11.0, "highest_NQR_line_MHz": 3.29}, "V1": {"Vzz_1e21_V_per_m2": 4.0, "asymmetry": 0.84, "isotope": "51V", "quadrupole_coupling_size_MHz": 5.03, "highest_NQR_line_MHz": 0.996}, "V2": {"Vzz_1e21_V_per_m2": 3.98, "asymmetry": 0.96, "isotope": "51V", "quadrupole_coupling_size_MHz": 5.01, "highest_NQR_line_MHz": 0.968}, "B": {"Vzz_1e21_V_per_m2": -0.5, "asymmetry": 0.05, "Vzz_axis": "along b (towards a neighbouring B)", "isotope": "11B", "quadrupole_coupling_size_MHz": 0.492, "highest_NQR_line_MHz": 0.246}}}, "structure": {"cell": {"a": 3.443, "b": 14.488, "c": 3.409}, "sites": [["Zr", "2a", 0, 0, 0], ["V", "4i", 0, 0.3287, 0], ["V", "4j", 0, 0.1705, 0.5], ["B", "4j", 0, 0.4386, 0.5]], "relaxed_in": "r²SCAN", "starting_structure": "a calculated one from the Alexandria database"}, "ground_state": {"method": "r²SCAN", "program": "dft", "energy_above_hull_meV_per_atom": 90, "magnetic_order": "antiferromagnetic", "kind_of_order_is_decided_in_this_method": false}, "notes_on_the_results": {"notes": ["By Löwdin's projections, B's p orbital along the axis of Vzz holds 0.96 electrons, and the two across it 0.92 each on average. These counts move charge from anions to cations, so they compare only between sites with like neighbours, and to about 0.03 electron. In our tests an imbalance of under 0.2 electron followed the gradient poorly.", "At Zr, V1 and V2, a coarser mesh of k-points may change the gradient by up to a quarter, or by 0.04 × 10²¹ V/m² where it is small.", "Where the asymmetry is near 1, Vzz's sign and axis say little.", "The remaining notes are on the crystal's structure and ground state.", "The magnetic order is undecided, since the lowest states are too close to rank with confidence. DFT often gives a metal weak moments that the real one lacks, so this one's may not be real."]}, "run_times": {"this_property": ["r²SCAN single point with electric field gradients, 2 runs (7 atoms, spin-polarised): 1.8 min (2,340 k-points) and 4.0 min (4,608 k-points) on 16 vCPUs (Intel Xeon).", "r²SCAN single point (7 atoms, 1,024 k-points, spin-polarised): 87 s on 16 vCPUs (Intel Xeon).", "Together these used 1.9 vCPU-hours."]}}